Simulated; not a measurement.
{"subject": "A step of wet etching: the Si–H bond of Si–H at a corner of a ten-atom cage cut from silicon and capped with H, as on a (111) face, attacked in water by H₂O₂ with F⁻, as an oxidant, with 3 further water molecules", "context": "The cluster is a free molecule that stands for one site of silicon, with no lattice to hold it. The etchant is met in buffered HF with H₂O₂. Clusters and etchants are crossed systematically, so this needn't be a workable etch, and one step's rate isn't a film's etch rate.", "cluster_smiles": "[SiH2]1[SiH]2[SiH2][SiH]3[SiH2][SiH]1[SiH2][Si:1]([H:2])([SiH2]2)[SiH2]3", "etchant_smiles": "[OH:3][OH:4].[F-]", "numbered_atoms": "1 is the centre, 2 leaves it, and 3 or an atom like it attacks, and parts from 4. Protons on N, O, S and halogens are free to move, so the names are of the starting forms.", "total_charge": -1, "method": {"search": "A learned potential (OrbMol-v2), with a correction for the solvent that we fitted to DFT, searched at random for the complexes, intermediates and saddles, with protons passing directly or by way of the other molecules. It kept only paths on which the named etchant breaks the named bond, though a water may bind the centre too, and which leave the cluster's other bonds whole. So an attack by another of the molecules, on another bond or on a capping group may be faster. Most of that search ran on a quicker network that we taught to copy the potential, which then refined the lowest. All structures are closed shells, so no path by way of radicals, or of the solid's own electrons and holes, was searched.", "structures_and_vibrations": "B3LYP-D4 in PySCF, in a C-PCM continuum of water with SMD's radii (but at least 2 Å for metals), then converged the lowest candidates, followed each saddle downhill to both its ends by relaxations in short steps, and gave the vibrations, by differences of its forces. Its basis is def2-SVP on H to F, and def2-TZVP on heavier atoms without the main groups' f functions, with diffuse functions on N, chalcogens and halogens. Every structure, vibration and energy here is from DFT or beyond. ", "energies": "Final energies are single points by PySCF, in the def2-TZVPD basis with density fitting, in SMD's continuum of water at 25 °C, with SMD18's radii for Br and I and at least 2 Å for each metal. Elements past Kr have def2's scalar-relativistic core potentials, and there is no other relativity, no spin–orbit coupling and no counterpoise correction. The second continuum is C-PCM, with 1.2 times the van der Waals radii (1.32 Å for H, and at least 2.4 Å for metals) and no surface tensions. The values in a vacuum are on the same structures. There most ions with two or more negative charges don't bind their last electrons, which only the basis holds in. CCSD(T) is a composite estimate of its basis limit in a vacuum, with ωB97M-V's solvation energy added: Hartree–Fock in quadruple zeta, MP2's correlation extrapolated from triple and quadruple zeta (both by PySCF), and Psi4's DLPNO-CCSD(T) less its local MP2 in triple zeta, with its normal cut-offs, but for a tight one on pairs and looser ones on triples. The bases are jun-cc-pV(n+d)Z for H, B to F and Al to Cl, cc-pwCVnZ for the d block, and aug-cc-pwCVnZ less its highest diffuse shell for the heavier p block, with core potentials from Cu on. The d block's outer cores and the heavier p block's d shells are correlated, and other cores are frozen. On 14 small reactions of ours, the local approximation was 0.014 eV (0.6% of their mean size) from canonical CCSD(T) on average, and at most 0.04 eV (3%), and bound every complex a little too weakly.", "charges_and_bond_orders": "Charges, Wiberg's bond orders (both in intrinsic atomic orbitals) and frontier levels are ωB97M-V's in SMD. Atoms are numbered by their lines in that point's own structure, and angles are in degrees.", "free_energies": "A free energy adds to each method's energy the zero-point and thermal terms of a rigid rotor and harmonic oscillator, with Grimme's free-rotor entropy for soft modes, at 1 mol/L. Each state is the lowest arrangement that was found for it, with no symmetry number or entropy of conformers, so values are for one bond. Changes of conformer and of hydrogen bonds, the moves of protons away from an intermediate's centre or within the reactants' and products' complexes, and a metal's uptake of water are all taken to be fast.", "barriers_and_rates": "The barrier is the largest rise in free energy along the path, from the separate reactants, their complex, or any intermediate that is reached before that rise's top. B3LYP-D4, with estimated thermal terms, judges which minima off the path are so reached. But where such a minimum seemed deep enough to raise the barrier, and its way in lay within about 30 kJ/mol of that top, ωB97M-V at 25 °C settles it for all methods. Every method's barrier is along the path that is lowest by ωB97M-V, which needn't be its own lowest. Rates are Eyring's, with no tunnelling or recrossing. The continuum is that of pure water at 25 °C at every temperature, which is a rough stand-in for a hot or concentrated bath, and its own entropy is counted in the energy. Bringing molecules together costs a gas's entropy here, so a barrier from the separate reactants probably grows too fast with temperature, by roughly 15 kJ/mol in 100 K, and these rates give no reliable activation energy."}, "known_errors": "These calculations missed their check against measurements, in every method. On 31 measured rates of molecules in water, ωB97M-V's barriers are 13 kJ/mol (17%) off on average, which is over a hundredfold in rate. It orders 49 of 53 clearly different pairs of molecules' rates rightly, but its differences are about as far off as the measured ones are large. Against 19 etch rates of Si, Ge and their compounds, each taken as one site's barrier, it's 27 kJ/mol (30%) off, and orders only 16 of 21 clear pairs rightly, so it doesn't predict selectivities. Its 22 activation energies are 30 kJ/mol (51%) too low on average. No molecule tested an oxidation, fluoride's attack on Si, or any bond of Si or Ge but Si–O, and nothing tested HfO₂, ZrO₂, a low-k film or any III–V compound but AlN. For Si–Si and Si–H bonds, ωB97M-V's barriers are 4 kJ/mol (5%) off on average against five etch rates of silicon, in baths with no oxidant. In our oxidations by peroxides, ωB97M-V is on average 14 kJ/mol (about 12% of the barrier) above CCSD(T) at 100 highest saddles whose O–O is over 1.7 Å, by up to 49, but on average level with it at 292 shorter ones. So a barrier with a long O–O is probably too high, and its choice between two mechanisms with unlike O–O lengths is unreliable. The products' complex is the lowest oxidised form that was found, which may lie further steps beyond the last saddle. In our own tests, three new searches in place of the one, with an earlier and less thorough way of following them up, moved 102 barriers by 4 kJ/mol (6%) on average, 13 of them by over 10, and by at most 26. Converging and vibrating the structures again in a triple-zeta basis on every atom moved 21 smaller cases' barriers by 1.2 kJ/mol (1.4%) on average, and by at most 4. The forces leave out the grid's response. Adding it, on a finer grid, moved 34 structures' free energies by 0.3 kJ/mol on average (0.4% of a typical barrier), and by at most 3.", "separate_reactants": {"about": "The zero of every level is the cluster alone at 1 mol/L, and the etchant together with its waters at 1 mol/L, each in the continuum. That leaves out the coming together of F⁻ and H₂O₂ from a dilute bath, whose free energy is −6 kJ/mol by ωB97M-V at 1 mol/L, from three waters round each. The etchant's waters are arranged as in a further search, for forms with fewer hydrogen bonds, whose softer vibrations lower the free energy. ", "cluster": {"centre": "Si8", "centre's_charge": 0.03, "centre's_neighbours": [{"atoms": "Si8–H22", "group": "H, which leaves", "length_ang": 1.492, "bond_order": 0.96, "charge": -0.08}, {"atoms": "Si8–Si7", "group": "SiH₂(Si)", "length_ang": 2.347, "bond_order": 0.99, "charge": 0.24, "angle_from_the_leaving_atom": 110}, {"atoms": "Si8–Si9", "group": "SiH₂(Si)", "length_ang": 2.347, "bond_order": 0.99, "charge": 0.24, "angle_from_the_leaving_atom": 110}, {"atoms": "Si8–Si10", "group": "SiH₂(Si)", "length_ang": 2.347, "bond_order": 0.99, "charge": 0.24, "angle_from_the_leaving_atom": 110}], "highest_filled_eV": -9.508, "lowest_empty_eV": 0.382}, "etchant_with_its_waters": {"molecules": "H₂O₂ + F⁻ + 3 H₂O", "highest_filled_eV": -10.671, "imaginary_modes_counted_as_real_per_cm": ["10i"]}}, "mechanism": "oxidation in several steps", "lowest_path_found": [{"point": "the reactants' complex", "molecules": "Si₁₀H₁₆ + H₂O₂ + F⁻ + 3 H₂O", "free_energy_at_25_C_kJ_per_mol": {"ωB97M-V": 40.0, "PBE0-D3(BJ)": 36.5, "r²SCAN-D4": 36.1, "LC-ωPBE-D3(BJ)": 41.1, "ωB97M-V in C-PCM": 43.5}, "energy_without_thermal_terms_by_ωB97M-V_kJ_per_mol": -33.6, "centre": "Si8", "centre's_charge": 0.03, "centre's_neighbours": [{"atoms": "Si8–H9", "group": "H, which leaves", "length_ang": 1.491, "bond_order": 0.96, "charge": -0.08}, {"atoms": "Si8–Si7", "group": "SiH₂(Si)", "length_ang": 2.347, "bond_order": 0.99, "charge": 0.24, "angle_from_the_leaving_atom": 110}, {"atoms": "Si8–Si10", "group": "SiH₂(Si)", "length_ang": 2.347, "bond_order": 0.99, "charge": 0.24, "angle_from_the_leaving_atom": 110}, {"atoms": "Si8–Si11", "group": "SiH₂(Si)", "length_ang": 2.349, "bond_order": 0.99, "charge": 0.24, "angle_from_the_leaving_atom": 109}], "imaginary_modes_counted_as_real_per_cm": ["18i"]}, {"point": "saddle 1", "what": "Between the two ends of its descents, Si8–O12 forms, H36 moves from O17 to F14 and H39 moves from O12 to O17.", "unstable_mode_per_cm": "111i", "that_mode_mostly_changes": ["Si8–O12", "O12–H39"], "free_energy_at_25_C_kJ_per_mol": {"ωB97M-V": 101.5, "PBE0-D3(BJ)": 99.0, "r²SCAN-D4": 88.5, "LC-ωPBE-D3(BJ)": 110.7, "ωB97M-V in C-PCM": 94.6}, "energy_without_thermal_terms_by_ωB97M-V_kJ_per_mol": 28.8, "centre": "Si8", "centre's_charge": 0.19, "centre's_neighbours": [{"atoms": "Si8–H9", "group": "H, which leaves", "length_ang": 1.487, "bond_order": 0.93, "charge": -0.11}, {"atoms": "Si8–Si7", "group": "SiH₂(Si)", "length_ang": 2.345, "bond_order": 0.97, "charge": 0.23, "angle_from_the_leaving_atom": 118}, {"atoms": "Si8–Si10", "group": "SiH₂(Si)", "length_ang": 2.408, "bond_order": 0.89, "charge": 0.14, "angle_from_the_leaving_atom": 97}, {"atoms": "Si8–Si11", "group": "SiH₂(Si)", "length_ang": 2.341, "bond_order": 0.98, "charge": 0.24, "angle_from_the_leaving_atom": 117}, {"atoms": "Si8–O12", "group": "O(O)", "length_ang": 2.389, "bond_order": 0.13, "charge": -0.53, "hydrogen_bonds_accepted": 2, "angle_from_the_leaving_atom": 78}], "other_changing_bonds": [{"atoms": "O12–H39", "length_ang": 1.437, "bond_order": 0.25}, {"atoms": "F14–H36", "length_ang": 1.062, "bond_order": 0.49}, {"atoms": "O17–H36", "length_ang": 1.319, "bond_order": 0.33}, {"atoms": "O17–H39", "length_ang": 1.063, "bond_order": 0.6}]}, {"point": "intermediate 1", "what": "an adduct", "molecules": "Si₁₀H₁₇O₂⁻ + HF + 3 H₂O", "free_energy_at_25_C_kJ_per_mol": {"ωB97M-V": 87.8, "PBE0-D3(BJ)": 84.4, "r²SCAN-D4": 77.5, "LC-ωPBE-D3(BJ)": 104.0, "ωB97M-V in C-PCM": 82.6}, "energy_without_thermal_terms_by_ωB97M-V_kJ_per_mol": 16.2, "centre": "Si8", "centre's_charge": 0.42, "centre's_neighbours": [{"atoms": "Si8–H9", "group": "H, which leaves", "length_ang": 1.497, "bond_order": 0.89, "charge": -0.15}, {"atoms": "Si8–Si7", "group": "SiH₂(Si)", "length_ang": 2.348, "bond_order": 0.95, "charge": 0.19, "angle_from_the_leaving_atom": 116}, {"atoms": "Si8–Si10", "group": "SiH₂(Si)", "length_ang": 2.358, "bond_order": 0.93, "charge": 0.19, "angle_from_the_leaving_atom": 120}, {"atoms": "Si8–Si11", "group": "SiH₂(Si)", "length_ang": 2.556, "bond_order": 0.69, "charge": 0.0, "angle_from_the_leaving_atom": 85}, {"atoms": "Si8–O13", "group": "O(O)", "length_ang": 1.869, "bond_order": 0.39, "charge": -0.56, "hydrogen_bonds_accepted": 1, "angle_from_the_leaving_atom": 91}]}, {"point": "saddle 2", "what": "Between the two ends of its descents, H9–O12 forms, Si8–H9 breaks, O12–O13 breaks and H34 moves from F14 to O13.", "unstable_mode_per_cm": "683i", "that_mode_mostly_changes": ["H9–O12", "F14–H34", "O13–H34", "O12–O13"], "free_energy_at_25_C_kJ_per_mol": {"ωB97M-V": 149.0, "PBE0-D3(BJ)": 130.0, "r²SCAN-D4": 94.0, "LC-ωPBE-D3(BJ)": 176.8, "ωB97M-V in C-PCM": 138.0}, "energy_without_thermal_terms_by_ωB97M-V_kJ_per_mol": 82.1, "centre": "Si8", "centre's_charge": 0.4, "centre's_neighbours": [{"atoms": "Si8–H9", "group": "H, which leaves", "length_ang": 1.566, "bond_order": 0.65, "charge": -0.1}, {"atoms": "Si8–Si7", "group": "SiH₂(Si)", "length_ang": 2.353, "bond_order": 0.94, "charge": 0.19, "angle_from_the_leaving_atom": 122}, {"atoms": "Si8–Si10", "group": "SiH₂(Si)", "length_ang": 2.353, "bond_order": 0.94, "charge": 0.18, "angle_from_the_leaving_atom": 122}, {"atoms": "Si8–Si11", "group": "SiH₂(Si)", "length_ang": 2.434, "bond_order": 0.82, "charge": 0.11, "angle_from_the_leaving_atom": 85}, {"atoms": "Si8–O12", "group": "O(O)", "length_ang": 1.818, "bond_order": 0.44, "charge": -0.55, "hydrogen_bonds_accepted": 1, "angle_from_the_leaving_atom": 62}], "other_changing_bonds": [{"atoms": "H9–O12", "length_ang": 1.76, "bond_order": 0.18}, {"atoms": "O12–O13", "length_ang": 1.68, "bond_order": 0.72}, {"atoms": "O13–H34", "length_ang": 1.137, "bond_order": 0.49}, {"atoms": "F14–H34", "length_ang": 1.219, "bond_order": 0.34}]}, {"point": "the products' complex", "molecules": "Si₁₀H₁₆O + F⁻ + 4 H₂O", "free_energy_at_25_C_kJ_per_mol": {"ωB97M-V": -369.2, "PBE0-D3(BJ)": -368.5, "r²SCAN-D4": -373.8, "LC-ωPBE-D3(BJ)": -366.1, "ωB97M-V in C-PCM": -371.4}, "energy_without_thermal_terms_by_ωB97M-V_kJ_per_mol": -451.6, "centre": "Si8", "centre's_charge": 0.56, "centre's_neighbours": [{"atoms": "Si8–H9", "group": "H(O), which leaves", "length_ang": 2.334, "bond_order": 0, "charge": 0.38}, {"atoms": "Si8–Si7", "group": "SiH₂(Si)", "length_ang": 2.357, "bond_order": 0.94, "charge": 0.17}, {"atoms": "Si8–Si10", "group": "SiH₂(Si)", "length_ang": 2.354, "bond_order": 0.95, "charge": 0.19}, {"atoms": "Si8–Si11", "group": "SiH₂(Si)", "length_ang": 2.35, "bond_order": 0.96, "charge": 0.2}, {"atoms": "Si8–O13", "group": "OH", "length_ang": 1.663, "bond_order": 0.77, "charge": -0.9, "hydrogen_bonds_accepted": 1}]}], "barrier": {"at_25_C_kJ_per_mol": {"ωB97M-V": 149.0, "PBE0-D3(BJ)": 130.0, "r²SCAN-D4": 94.0, "LC-ωPBE-D3(BJ)": 176.8, "ωB97M-V in C-PCM": 138.0}, "range_over_the_methods_kJ_per_mol": 82.8, "that_range_as_percent_of_ωB97M-V's_barrier": 56, "by_ωB97M-V_it_runs": "from the separate reactants to saddle 2", "its_parts_by_ωB97M-V_kJ_per_mol": {"energy_in_a_vacuum": -2.1, "the_continuum": 84.2, "zero_point_energy": -0.9, "thermal_enthalpy": -5.7, "minus_T_times_entropy": 73.5}, "the_same_rise_by_the_structures'_B3LYP-D4_kJ_per_mol": 134.8}, "rates": [{"celsius": 25, "barrier_by_ωB97M-V_kJ_per_mol": 149.0, "log10_of_the_rate_per_second_with_1_mol_per_L_of_etchant_with_its_parts_together": {"ωB97M-V": -13.3, "PBE0-D3(BJ)": -10.0, "r²SCAN-D4": -3.7, "LC-ωPBE-D3(BJ)": -18.2, "ωB97M-V in C-PCM": -11.4}}, {"celsius": 80, "barrier_by_ωB97M-V_kJ_per_mol": 162.1, "log10_of_the_rate_per_second_with_1_mol_per_L_of_etchant_with_its_parts_together": {"ωB97M-V": -11.1, "PBE0-D3(BJ)": -8.3, "r²SCAN-D4": -3.0, "LC-ωPBE-D3(BJ)": -15.2, "ωB97M-V in C-PCM": -9.5}}], "net_reaction": {"about": "That bond's reaction with the neutral reagent, between separate molecules in the continuum with no explicit water, each at 1 mol/L but for water, which is pure. The path's own products may differ from these, as by taking up water. Against eight measured equilibria, ωB97M-V's net reactions are 28 kJ/mol (109%) too favourable for the four in which HF replaces a borate's OH, and 6 (47%) off on average for the rest.", "smiles": "OO + [SiH2]1[SiH]2[SiH2][SiH]3[SiH2][SiH]1[SiH2][SiH]([SiH2]2)[SiH2]3 >> O + O[Si]12[SiH2][SiH]3[SiH2][SiH]([SiH2][SiH]([SiH2]3)[SiH2]1)[SiH2]2", "free_energy_at_25_C_kJ_per_mol": {"ωB97M-V": -394.9, "PBE0-D3(BJ)": -389.1, "r²SCAN-D4": -391.7, "LC-ωPBE-D3(BJ)": -395.0, "CCSD(T)": -404.4, "ωB97M-V in C-PCM": -392.3}, "energy_without_thermal_terms_by_ωB97M-V_kJ_per_mol": -412.1}, "other_saddles_or_held_points": {"about": "These are the structures' own B3LYP-D4 energies, with no thermal terms, above the reactants' complex. None is on the paths above.", "list": [{"between": ["the reactants' complex", "the products' complex"], "is_a_saddle": true, "energy_kJ_per_mol": 108.6, "changing_bonds_ang": ["Si–H 1.56", "Si–O 1.86", "H–O 1.74", "O–O 1.70", "O–H 1.29", "F–H 1.08"]}, {"between": ["the products' complex", "an adduct"], "is_a_saddle": true, "energy_kJ_per_mol": 119.4, "changing_bonds_ang": ["Si–H 1.59", "H–O 1.50", "O–O 1.74"]}]}, "starts_in_the_search": 7464, "series": ["Si–H on cages cut from silicon, in which what changes is the site", "Si–H at a corner of a ten-atom cage cut from silicon and capped with H, as on a (111) face with each etchant"], "structures_ang": {"the separate cluster": ["Si 2.608 -0.470 -0.555", "Si 1.339 -1.629 1.045", "Si -0.480 -2.666 -0.016", "Si -1.821 -1.046 -1.058", "Si -0.543 0.114 -2.649", "Si 1.279 1.159 -1.601", "Si 0.479 2.664 0.014", "Si -0.793 1.516 1.619", "Si 0.545 -0.113 2.651", "Si -2.605 0.468 0.556", "H 3.126 -1.426 -1.574", "H 3.776 0.179 0.103", "H 2.189 -2.660 1.708", "H -1.287 -3.418 0.986", "H 0.016 -3.638 -1.030", "H -2.979 -1.706 -1.727", "H -0.052 -0.833 -3.688", "H -1.392 1.138 -3.322", "H 2.089 1.896 -2.615", "H -0.364 3.701 -0.643", "H 1.624 3.352 0.674", "H -1.299 2.478 2.642", "H -0.253 -0.840 3.678", "H 1.694 0.539 3.339", "H -3.433 -0.253 1.562", "H -3.466 1.494 -0.097"], "the reactants' complex": ["Si -0.500 1.597 1.866", "Si -2.416 0.250 1.710", "Si -2.357 -1.401 3.377", "Si -0.445 -2.734 3.104", "Si 1.456 -1.373 3.303", "Si 1.424 0.276 1.633", "Si 1.401 -0.758 -0.472", "Si -0.528 -2.076 -0.691", "H -0.550 -2.730 -2.032", "Si -2.475 -0.801 -0.388", "Si -0.477 -3.728 0.977", "O -0.237 0.751 -4.968", "O -0.813 0.221 -3.753", "F 1.534 3.209 -2.491", "O -0.931 2.512 -2.373", "O 2.597 3.729 -0.180", "O 2.236 1.368 -4.132", "H -0.534 2.630 0.794", "H -0.482 2.301 3.179", "H -3.636 1.092 1.883", "H -3.581 -2.246 3.289", "H -2.338 -0.765 4.724", "H -0.417 -3.794 4.154", "H 2.689 -2.199 3.167", "H 1.480 -0.734 4.648", "H 2.640 1.135 1.751", "H 1.465 0.272 -1.540", "H 2.601 -1.631 -0.608", "H -3.659 -1.703 -0.453", "H -2.618 0.215 -1.464", "H 0.733 -4.582 0.809", "H -1.673 -4.608 0.856", "H 0.711 0.932 -4.700", "H -0.927 1.043 -3.192", "H 0.028 2.813 -2.374", "H -1.164 2.395 -1.441", "H 2.201 3.494 -1.065", "H 2.957 2.898 0.163", "H 2.594 0.641 -3.601", "H 2.011 2.088 -3.467"], "saddle 1": ["Si 3.132 2.210 -1.745", "Si 3.923 0.091 -1.129", "Si 4.044 0.048 1.211", "Si 1.871 0.242 2.073", "Si 0.992 2.314 1.411", "Si 0.947 2.455 -0.930", "Si -0.417 0.776 -1.847", "Si 0.140 -1.341 -1.006", "H -0.406 -2.538 -1.699", "Si 2.386 -1.532 -1.854", "Si 0.584 -1.559 1.282", "O -2.159 -1.284 -0.356", "O -2.556 -2.597 0.133", "F -4.959 1.258 -0.087", "O -2.750 0.516 1.529", "O -3.503 -1.851 2.683", "O -4.231 -0.506 -1.509", "H 4.010 3.285 -1.202", "H 3.123 2.349 -3.229", "H 5.284 -0.122 -1.706", "H 4.908 1.153 1.717", "H 4.646 -1.236 1.674", "H 1.923 0.188 3.565", "H 1.855 3.404 1.951", "H -0.373 2.511 1.972", "H 0.411 3.791 -1.331", "H -0.190 0.770 -3.323", "H -1.837 1.161 -1.631", "H 2.973 -2.864 -1.500", "H 2.397 -1.485 -3.351", "H -0.617 -1.695 2.145", "H 1.406 -2.789 1.490", "H -2.447 -0.125 0.823", "H -2.857 -2.412 1.054", "H -3.534 0.936 1.126", "H -4.648 0.488 -0.748", "H -2.863 -2.079 3.374", "H -3.284 -0.918 2.434", "H -3.323 -0.848 -1.076", "H -4.002 -0.163 -2.386"], "intermediate 1": ["Si -0.004 1.525 2.005", "Si -1.942 0.241 1.704", "Si -1.967 -1.502 3.273", "Si -0.111 -2.866 2.845", "Si 1.756 -1.565 3.402", "Si 1.905 0.176 1.837", "Si 2.105 -0.711 -0.332", "Si 0.063 -1.449 -1.223", "H 0.136 -2.570 -2.214", "Si -2.029 -0.667 -0.465", "Si -0.020 -3.306 0.531", "O 0.955 -0.418 -3.638", "O -0.036 -0.183 -2.594", "F 0.712 3.634 -3.719", "O -1.050 2.198 -3.093", "O -2.258 3.322 -0.947", "O 2.617 1.739 -3.614", "H 0.047 2.615 0.985", "H -0.044 2.188 3.341", "H -3.135 1.120 1.904", "H -3.240 -2.266 3.119", "H -1.952 -0.957 4.661", "H -0.165 -4.062 3.744", "H 3.007 -2.375 3.337", "H 1.666 -1.016 4.787", "H 3.107 1.014 2.135", "H 2.800 0.334 -1.143", "H 3.066 -1.852 -0.240", "H -2.955 -1.838 -0.406", "H -2.709 0.335 -1.337", "H 1.163 -4.228 0.391", "H -1.185 -4.231 0.293", "H 1.556 0.370 -3.565", "H -0.685 1.291 -2.858", "H -0.109 2.978 -3.422", "H -1.499 2.557 -2.282", "H -2.980 2.767 -0.613", "H -1.628 3.370 -0.210", "H 3.040 1.780 -2.743", "H 2.003 2.509 -3.638"], "saddle 2": ["Si -3.661 0.167 -0.790", "Si -2.372 2.123 -0.675", "Si -2.750 3.188 1.379", "Si -2.077 1.742 3.096", "Si -3.490 -0.125 3.021", "Si -3.124 -1.253 0.998", "Si -0.873 -1.908 0.853", "Si 0.616 -0.106 0.584", "H 2.090 -0.167 1.109", "Si -0.097 1.578 -0.896", "Si 0.132 1.048 2.671", "O 1.858 -0.923 -0.463", "O 1.409 -1.582 -1.941", "F 2.805 -3.478 -2.021", "O 5.259 -2.531 -1.973", "O 2.693 0.167 -3.517", "O 4.349 0.017 -1.350", "H -5.112 0.509 -0.751", "H -3.404 -0.530 -2.083", "H -2.767 3.035 -1.791", "H -4.190 3.549 1.516", "H -1.966 4.455 1.430", "H -2.222 2.429 4.416", "H -4.920 0.283 3.135", "H -3.198 -1.045 4.158", "H -3.995 -2.465 0.938", "H -0.755 -2.910 -0.247", "H -0.531 -2.631 2.115", "H 0.698 2.817 -0.638", "H 0.143 1.222 -2.325", "H 0.539 0.187 3.827", "H 0.991 2.271 2.785", "H 1.816 -0.912 -2.566", "H 2.078 -2.501 -1.976", "H 5.741 -2.968 -1.255", "H 4.359 -2.950 -1.976", "H 3.400 0.268 -2.829", "H 2.232 1.020 -3.537", "H 4.774 -0.853 -1.545", "H 3.521 -0.236 -0.884"], "the products' complex": ["Si 2.692 -0.676 2.668", "Si 2.227 1.582 2.228", "Si 0.634 2.343 3.774", "Si -1.331 1.078 3.575", "Si -0.855 -1.182 3.988", "Si 0.731 -1.943 2.437", "Si -0.075 -1.695 0.244", "Si -0.602 0.560 -0.193", "H -0.669 0.985 -2.487", "Si 1.385 1.798 0.046", "Si -2.171 1.296 1.394", "O -2.533 -1.154 -3.297", "O -1.278 0.769 -1.698", "F 0.178 1.243 -3.672", "O -0.263 -2.822 -3.564", "O 1.719 -0.833 -3.388", "O -1.523 0.349 -5.439", "H 3.232 -0.817 4.049", "H 3.729 -1.172 1.720", "H 3.477 2.386 2.362", "H 0.334 3.781 3.528", "H 1.178 2.221 5.156", "H -2.346 1.567 4.554", "H -0.327 -1.345 5.372", "H -2.104 -1.987 3.878", "H 1.035 -3.381 2.698", "H -1.274 -2.558 0.047", "H 0.982 -2.165 -0.693", "H 1.138 3.237 -0.254", "H 2.407 1.305 -0.922", "H -2.514 2.722 1.131", "H -3.427 0.502 1.264", "H -2.305 -0.682 -4.131", "H 0.456 -2.154 -3.488", "H -2.198 -0.541 -2.606", "H -1.086 -2.300 -3.437", "H 1.165 -0.010 -3.486", "H 2.051 -0.803 -2.478", "H -0.829 0.709 -4.820", "H -1.039 -0.212 -6.062"]}, "run_times": ["search by a learned potential (OrbMol-v2) plus a model of solvation (40 atoms): 1,173 s on 32 vCPUs (AMD EPYC).", "convergence of saddles, with the descents to their ends, by B3LYP-D4 in C-PCM water, in PySCF, 5 runs (40 atoms): 1,995 to 3,637 s each on 32 vCPUs (AMD EPYC).", "relaxation of the lowest candidates by B3LYP-D4 in C-PCM water, in PySCF, 4 runs (40 atoms): 122 to 1,767 s each on 32 vCPUs (AMD EPYC, Intel Xeon).", "vibrations by B3LYP-D4 in C-PCM water, in PySCF, 12 runs (26 to 40 atoms): 543 to 2,771 s each on 32 vCPUs (AMD EPYC, Intel Xeon).", "def2-TZVPD single points in PySCF, in four functionals in SMD water, and in ωB97M-V also in C-PCM and a vacuum, 6 runs (40 atoms): 945 to 1,640 s each on 16 vCPUs (AMD EPYC, Intel Xeon).", "search by a learned potential (OrbMol-v2) plus a model of solvation, 3 runs (14 to 27 atoms): 37 to 355 s each on 16 vCPUs (AMD EPYC).", "relaxation of the lowest candidates by B3LYP-D4 in C-PCM water, in PySCF, 2 runs (26 to 27 atoms): 52 to 78 s each on 16 vCPUs (AMD EPYC).", "relaxation of the lowest candidates by B3LYP-D4 in C-PCM water, in PySCF, 3 runs (3 to 14 atoms): 17 to 152 s each on 4 vCPUs (AMD EPYC).", "vibrations by B3LYP-D4 in C-PCM water, in PySCF, 3 runs (3 to 14 atoms): 7 to 247 s each on 4 vCPUs (AMD EPYC).", "search by a learned potential (OrbMol-v2) plus a model of solvation, 2 runs (3 to 4 atoms): 10 to 60 s each on 4 vCPUs (AMD EPYC).", "def2-TZVPD single points in PySCF, in four functionals in SMD water, and in ωB97M-V also in C-PCM and a vacuum, 4 runs (3 to 26 atoms): 18 to 874 s each on 4 vCPUs (AMD EPYC).", "def2-TZVPD single points in PySCF, in four functionals in SMD water, and in ωB97M-V also in C-PCM and a vacuum (27 atoms): 598 s on 8 vCPUs (AMD EPYC)."]}